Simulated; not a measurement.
{"formula": "LaRhF6", "space_group": "R-3", "property": "effective masses", "method": {"name": "r²SCAN without spin–orbit coupling or phonons, as the bare bands' conductivity masses, averaged over each edge's carriers at 300 K", "program": "The DFT code and BoltzTraP2 26.3.1"}, "notes": ["A carrier's mass is the harmonic mean over directions.", "The distance to the next band is the least at one k-point, among the states within 0.1 eV of the edge.", "Spin–orbit coupling splits a degenerate valence top, and can make the holes' density-of-states mass lighter.", "Coordinates of k are in the reciprocal axes of the conventional cell.", "The remaining notes are on the crystal's structure and ground state.", "In our tests on compounds of Rh, Ir, Pd, Pt or Au with oxygen or a halogen, the gap in r²SCAN was typically 30 to 50% narrower than HSE06's, which may itself be too wide."], "caution": "Some of these results are doubtful; see the notes after them.", "values": {"electron_mass_mₑ": 2.8, "electron_masses_by_direction_mₑ": {"in the ab plane": 3.1, "along c": 2.4}, "electron_density_of_states_mass_mₑ": 8.7, "effective_density_of_conduction_states_at_300_K_per_cm3": 6.4e+20, "conduction_bottom_at": "zone-boundary point k = (0, 0.5, 1)", "distance_to_the_next_conduction_band_eV": 0.0, "hole_mass_mₑ": 22, "hole_masses_by_direction_mₑ": {"in the ab plane": 30, "along c": 14}, "hole_density_of_states_mass_mₑ": 36, "effective_density_of_valence_states_at_300_K_per_cm3": 5.5e+21, "valence_top_at": "zone-boundary point k = (0, 0, 1.5)", "distance_to_the_next_valence_band_eV": 0.0}, "structure": {"cell": {"a": 5.312, "c": 15.216}, "sites": [["La", "3a", 0, 0, 0], ["Rh", "3b", 0, 0, 0.5], ["F", "18f", 0.0406, 0.3617, 0.2439]], "relaxed_in": "r²SCAN", "starting_structure": "a calculated one, made by putting other elements into a structure from the Materials Project or the Crystallography Open Database and relaxing it with the learned potential PET-OMat"}, "ground_state": {"method": "r²SCAN", "program": "dft", "energy_above_hull_meV_per_atom": 91, "magnetic_order": "none"}, "notes_on_the_results": {"notes": ["Two bands meet at the valence top.", "The gap of these bands, 2.62 eV, is well under HSE06's with spin–orbit coupling, 4.37, but HSE06 can overstate the gaps of such compounds, so either may be the nearer."], "on_the_method": {"known_error": "We have no test on bands as narrow as its holes', whose masses depend strongly on the functional, and whose real carriers often hop as small polarons."}}, "run_times": {"this_property": ["r²SCAN single point with band energies, 2 runs (8 atoms, 81 k-points): 8 s (bands at 78 k-points) and 13 s (bands at 215 k-points) on 4 vCPUs (AMD EPYC).", "r²SCAN single point with band energies, 3 runs (8 atoms, 81 k-points): from 5 s to 8 s (both of those: bands at 320 k-points) on 16 vCPUs (AMD EPYC), summing to 20 s.", "BoltzTraP2, band interpolation and Boltzmann transport (8 atoms, 5 bands, 550 irreducible k-points): 13 s on 4 vCPUs (Intel Xeon).", "Together these used 7.6 vCPU-minutes."]}}